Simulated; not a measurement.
{"formula": "Zr2CoCu", "space_group": "Fm-3m", "property": "plasma frequency and Fermi velocity", "method": {"name": "r²SCAN", "program": "The DFT code and BoltzTraP2 26.3.1", "known_error": "In our tests on 28 metals, its plasma frequencies missed the measured ones by 13% in the median and were mostly too high, most of all in the magnets Fe and FeSn, at 1.7 and 2.6 times the measured."}, "notes": ["BoltzTraP2 interpolated the bands from 104 irreducible k-points. The sums over the Fermi surface are at 300 K, without spin–orbit coupling. The plasma frequency is Drude's, unscreened. All electrons are taken to have one mean free path λ, which isn't calculated. Correlations that make electrons heavier are left out.", "These are the figures of the magnetic order that is given, and can change much with that order.", "The remaining notes are on the crystal's structure and ground state.", "r²SCAN puts the magnetic metals Cr, Fe and Co too low in energy beside many of their compounds, so one that has been made can seem unstable, most of all where that element is among its competing phases.", "r²SCAN can give a metal moments that are too large, or that the real one lacks, and can choose the wrong order."], "values": {"plasma_frequency_eV": 4.24, "rms_fermi_velocity_1e5_m_per_s": 4.39, "resistivity_times_mean_free_path_1e-16_ohm_m2": 13.1, "spin_polarisation_of_current_percent": 29}, "structure": {"cell": {"a": 6.476}, "sites": [["Zr", "8c", 0.25, 0.25, 0.25], ["Co", "4a", 0, 0, 0], ["Cu", "4b", 0.5, 0.5, 0.5]], "relaxed_in": "r²SCAN", "starting_structure": "a calculated one from the Alexandria database"}, "ground_state": {"method": "r²SCAN", "program": "dft", "energy_above_hull_meV_per_atom": 43, "magnetic_order": "ferrimagnetic"}, "notes_on_the_results": {"notes": ["The mean plasma frequency is 3.40 eV for the majority spin and 2.53 eV for the minority spin, which add in squares. In these sums the two spins have 0.35 and 0.25 states per eV and atom, with root-mean-square velocities of 4.60 and 4.08 × 10⁵ m/s. With one relaxation time, the current's spin polarisation is 29%, in favour of the majority spin."]}, "run_times": {"this_property": ["r²SCAN single point with band energies, 2 runs (4 atoms, 15×15×15 k-mesh, spin-polarised): 25 s (bands at 47 k-points) and 28 s (bands at 104 k-points) on 4 vCPUs (Intel Xeon).", "r²SCAN single point with band energies (4 atoms, 15×15×15 k-mesh, bands at 320 k-points, spin-polarised): 9 s on 16 vCPUs (AMD EPYC).", "BoltzTraP2, band interpolation and Boltzmann transport, 2 runs (4 atoms, 7 bands): 8 s (47 irreducible k-points) and 9 s (104 irreducible k-points) on 4 vCPUs (AMD EPYC).", "Together these used 7.1 vCPU-minutes."]}}